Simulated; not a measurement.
{"formula": "GaAlP2", "space_group": "R3m", "property": "point defect", "of": {"defect": "Al on Ga's site"}, "method": {"name": "r²SCAN supercell at one k-point, searched from several starting structures in PBEsol, corrected for its size, and set against HSE06's band edges", "program": "VASP 6.6.1, with our DFT code for the band edges and the permittivity, and pydefect 0.10.1 for the correction", "known_error": "This sort of defect wasn't checked systematically, but donors' levels deeper than 0.1 eV were 0.4 eV from measured ones on average, and anion vacancies' 0.6 eV; formation energies were 0.5 eV off for Schottky and Frenkel pairs, nearly all in halides, and a like calculation of neutral oxygen vacancies was 0.8 eV off."}, "notes": ["Charges from +2 to −2 were calculated, in a supercell of 48 atoms whose images lie 10.2 Å apart. There, at one mean-value k-point, away from Γ, VASP relaxed twelve defect structures with PBEsol, and then, with r²SCAN, the best at each charge that the defect held. A relaxation stops, often at its first step in the second functional, once it is predicted to gain under 4 meV more in the first or 8 meV in the second, and that gain is counted. One that runs out of steps may have up to 50 meV left. The size correction (after Kumagai and Oba) uses a static permittivity of 10.4 to 10.5 by axis.", "An electron that might trap itself beside it wasn't sought. Only the nearest neighbours are listed, so longer bonds may be left out.", "The remaining notes are on the crystal's structure and ground state.", "The gap in r²SCAN is typically 20 to 30% too narrow, by our tests."], "values": {"host_band_gap_eV": 2.26, "stable_charges": [0], "transition_levels": [], "formation_energy_with_fermi_level_at_valence_band_top_eV": {"0": 0.0}, "formation_energy_with_fermi_level_in_mid_gap_eV": 0.0, "growth_for_these_energies": {"favours_the_defect": "most", "chemical_potentials_from_elements_at_0_K_eV": {"Al": -1.49, "Ga": -1.05}, "in_equilibrium_with": ["solid AlP from the Materials Project"]}}, "structure": {"cell": {"a": 3.866, "c": 18.936}, "sites": [["Ga", "3a", 0, 0, 0], ["Al", "3a", 0, 0, 0.4997], ["P", "3a", 0, 0, 0.125], ["P", "3a", 0, 0, 0.6249]], "relaxed_in": "r²SCAN", "starting_structure": "a guess, made by putting other elements into another crystal's structure, and relaxing or resizing it with learned potentials"}, "ground_state": {"method": "r²SCAN", "program": "our DFT code", "energy_above_hull_meV_per_atom": 3, "magnetic_order": "none"}, "notes_on_the_results": {"notes": ["Aligned by the mean electrostatic potential, HSE06's valence-band top lies 0.29 eV below r²SCAN's, and its conduction-band bottom 0.09 eV above r²SCAN's, whose gap is 1.89 eV with the supercell's settings. Unless it is said below, a deep level stays put while those edges move, so its depth changes by that edge's shift.", "The defect is neutral at every Fermi level, with no level in the gap.", "At a charge of 0, it has 4 P at 2.36 Å, where Ga had 4 P at 2.37 Å.", "These energies put the crystal 3 meV per atom above its competing phases of other formulas, which is within the functional's error, so it is taken as level with them, which narrows the chemical potentials' range or fixes them."]}, "run_times": {"this_property": ["Our DFT code, r²SCAN single point (4 atoms, 108 k-points): 4 s on 4 vCPUs (AMD EPYC).", "Our DFT code, HSE06 single point with band energies (4 atoms, 108 k-points, bands at 1 k-point): 13 s on 16 vCPUs (AMD EPYC).", "Our DFT code, r²SCAN single point with band energies (4 atoms, 256 k-points, bands at 4 k-points): 3 s on 4 vCPUs (AMD EPYC).", "Our DFT code, r²SCAN DFPT Γ-point phonons, permittivity and Born charges with their ground state (4 atoms, 196 k-points, further k-points of its own for the field's response): 23 s on 4 vCPUs (AMD EPYC).", "pydefect, finite-size charge corrections, 11 runs: 1 to 2 s each on 4 vCPUs (AMD EPYC), summing to 21 s.", "Its runs, timed or not, include those on the perfect crystal, and any on an element, but not those behind its hull of competing phases."]}}